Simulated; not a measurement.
{"formula": "Sr2ZnO3", "space_group": "Pnma", "property": "vacancy", "of": {"defect": "O vacancy", "site": ["O", "4c", 0.0197, 0.25, 0.4], "charge": 0}, "method": {"name": "r²SCAN supercell, relaxed in a fixed cell", "program": "dft", "known_error": "In 25 pure metals the vacancy's energy was 0.3 eV from the measured one on average and up to 1.1 eV off, and O's in twelve oxides 0.8 eV and up to 1.9; no alloy or metallic compound was checked, and of magnetic compounds only two oxides, whose O vacancies were 0.3 and 0.9 eV too high."}, "notes": ["It is in a supercell of 96 atoms that repeats every 10.0 Å.", "In the compound the chemical potential of O is at most its element's, and wherever it is lower, the vacancy costs less by as much.", "Only the neutral defect was calculated, though in a crystal with a gap a charged one may cost less.", "An element's sites are numbered in the order in which the structure lists them.", "The remaining notes are on the crystal's structure and ground state.", "The gap in r²SCAN is typically 20 to 30% too narrow, by our tests."], "values": {"formation_energy_with_its_atom_put_in_its_element_eV": 4.95, "the_same_with_no_atom_moved_eV": 5.18, "element_as": "O₂ molecules", "change_of_net_moment_muB": 0.0}, "structure": {"cell": {"a": 7.222, "b": 3.485, "c": 13.917}, "sites": [["Sr", "4c", 0.0912, 0.25, 0.2175], ["Sr", "4c", 0.2196, 0.25, 0.9514], ["Zn", "4c", 0.1121, 0.25, 0.6248], ["O", "4c", 0.0197, 0.25, 0.4], ["O", "4c", 0.1655, 0.25, 0.7667], ["O", "4c", 0.363, 0.25, 0.5711]], "relaxed_in": "r²SCAN", "starting_structure": "a guess, made by putting other elements into another crystal's structure, and relaxing or resizing it with learned potentials"}, "ground_state": {"method": "r²SCAN", "program": "dft", "energy_above_hull_meV_per_atom": 6, "magnetic_order": "none"}, "notes_on_the_results": {"notes": ["Of the sites that DFT relaxed, the cheapest is O1.", "Relaxing moves the nearest atoms: 2 Zn by 0.20 Å inwards. The only distance that shortens by 0.4 Å or more, to under 3.6 Å, is Zn–Zn, from 3.49 to 3.05 Å.", "The crystal's gap in r²SCAN is 3.29 eV, and the vacancy leaves 2.0 electrons in it, about 1.2 eV above the valence band.", "A learned potential (PET-OMat) gave DFT its first guesses, and found no other low minimum by pushing the atoms around this vacancy. Also relaxed: O3, 0.47 eV higher (its largest move is Zn's 0.32 Å and its highest filled level lies about 1.7 eV above the valence band); O2, 0.67 eV higher (its largest move is Zn's 0.34 Å and its highest filled level lies about 1.9 eV above the valence band)."]}, "run_times": {"this_property": ["The learned potential PET-OMat, relaxations of a supercell with a vacancy (95 atoms, 3 defect positions): 47 s on 16 vCPUs (AMD EPYC).", "r²SCAN relaxation in a fixed cell, 6 runs (4 k-points): from 24 s (95 atoms, 5 steps) to 36 s (95 atoms, 7 steps) on 16 vCPUs (AMD EPYC), summing to 3.0 min.", "r²SCAN single point, 14 runs (95 atoms): from 15 s (4 k-points) to 47 s (16 k-points) on 16 vCPUs (AMD EPYC), summing to 6.9 min.", "r²SCAN single point, 2 runs (24 atoms): 9 s (16 k-points) and 18 s (64 k-points) on 4 vCPUs (AMD EPYC).", "Together these used 2.9 vCPU-hours.", "Its runs, timed or not, include those on the perfect crystal, but not any shared ones behind its element's energy."]}}